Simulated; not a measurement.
{"formula": "IrPS", "space_group": "P2_13", "property": "point defect", "of": {"defect": "As on S's site"}, "method": {"name": "HSE06 supercell at one k-point, with the atoms held where r²SCAN left them after a search in PBEsol, and corrected for its size", "program": "VASP 6.6.1, with our DFT code for the band gap and the permittivities, and pydefect 0.10.1 for the correction"}, "notes": ["Charges from +1 to −1 were calculated, in a supercell of 48 atoms whose images lie 9.8 Å apart. There, at one mean-value k-point, away from Γ, VASP relaxed eight defect structures with PBEsol, and then, with r²SCAN, the best at each charge that the defect held. A relaxation stops, often at its first step in the second functional, once it is predicted to gain under 4 meV more in the first or 8 meV in the second, and that gain is counted. One that runs out of steps may have up to 50 meV left. The size correction (after Kumagai and Oba) uses a static permittivity of 15.6.", "This method has missed carriers that trap themselves on low-spin Co in its oxides, so it may miss one on Ir here, and a level near a band edge may in truth be deeper.", "Only the nearest neighbours are listed, so longer bonds may be left out.", "In such a compound of Ir, HSE06's gap may be too wide as well as too narrow, and the levels' depths err with it.", "The remaining notes are on the crystal's structure and ground state.", "The gap in r²SCAN is typically 20 to 30% too narrow, by our tests."], "caution": "Some of these results are doubtful; see the notes after them.", "structure": {"cell": {"a": 5.667}, "sites": [["Ir", "4a", 0.2562, 0.2562, 0.2562], ["P", "4a", 0.8616, 0.8616, 0.8616], ["S", "4a", 0.64, 0.64, 0.64]], "relaxed_in": "r²SCAN", "starting_structure": "a calculated one from the Materials Project"}, "values": {"host_band_gap_eV": 2.71, "stable_charges": [0, -1], "transition_levels": [{"charges": "0/-1", "above_valence_band_eV": null, "below_conduction_band_eV": null}]}, "ground_state": {"method": "r²SCAN", "program": "our DFT code", "energy_above_hull_meV_per_atom": 14, "magnetic_order": "none"}, "notes_on_the_results": {"notes": ["VASP then ran HSE06 on two of the defect's structures and on the perfect cell, with the atoms held. Those are the states that were stable in r²SCAN or might become so, and the hybrid hasn't tested any other charge. The valence-band top is the perfect cell's highest level, moved by r²SCAN's step from its k-point to the true top, and the gap of 2.7 eV is HSE06's by our DFT code. These values leave out spin–orbit coupling, which narrows the ground state's gap by 0.06 eV.", "A carrier is widely spread in the hybrid. In so small a cell its exchange with itself and the size correction then make its level too deep, so that isn't settled. In our tests such acceptors came out 0.15 to 0.35 eV deeper than measured.", "As the Fermi level rises through the gap, the defect's charge goes from 0 to −1. (0/−1) isn't settled, and came out 0.48 eV above the valence-band top and 2.23 eV below the conduction-band bottom. No positive state was found to be stable in the gap.", "Counting from the valence-band top, the study from r²SCAN's energies, in the same gap, has (0/−1) at 0.23 eV.", "At a charge of −1, it has 1 P at 2.25 Å and 3 Ir at 2.45 Å, where S had 1 P at 2.18 Å and 3 Ir at 2.41 Å. At a charge of 0, with one unpaired electron and 48% of the atoms' spin on one As, two P and two Ir, it has 1 P at 2.26 Å and 3 Ir at 2.41 to 2.45 Å, where S had 1 P at 2.18 Å and 3 Ir at 2.41 Å.", "At a charge of 0 a carrier has a wide orbital, which in so small a cell gains up to 0.18 eV too much by exchange with itself, so it may be bound that much less.", "The remaining notes are on the crystal's structure and ground state.", "The crystal lies 14 meV per atom above another structure of this formula, one built by analogy with a form of IrSbS, in space group Pca2_1."], "on_the_method": {"known_error": "Only two deep acceptors' levels were checked, which were 0.06 and 0.13 eV deeper than measured."}}, "run_times": {"this_property": ["Our DFT code, r²SCAN single point (12 atoms, 54 k-points): 9 s on 4 vCPUs (Intel Xeon).", "Our DFT code, HSE06 single point with band energies (12 atoms, 54 k-points, bands at 5 k-points): 49 s on 16 vCPUs (AMD EPYC).", "Our DFT code, r²SCAN single point with band energies (12 atoms, 5×5×5 k-mesh, bands at 4 k-points): 8 s on 4 vCPUs (Intel Xeon).", "Our DFT code, r²SCAN DFPT Γ-point phonons, permittivity and Born charges with their ground state (12 atoms, 5×5×5 k-mesh, further k-points of its own for the field's response): 25 s on 16 vCPUs (AMD EPYC).", "pydefect, finite-size charge corrections, 8 runs: 2 s each on 4 vCPUs, summing to 16 s.", "Its runs, timed or not, include those on the perfect crystal, and the semilocal search for the defect's structures."]}}